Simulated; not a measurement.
{"series": "H that takes the H off one passivated site (at H98, a dangling bond on Ge, backed by three Ge) in a stack of GeO₂ on Ge(001), by that H", "what_changes": "that H", "about": "These values are gathered from the members' own records, and the series may have further members that aren't given here. A pair of members is compared in the methods that have both. The methods disagree on it if two put it in opposite orders, each by more than any stated margin, and it's otherwise too close to tell if one is within that margin. Signs are counted likewise. A percentage is null where the mean size is within the margin. Agreement between methods doesn't show that they're right.", "quantities": [{"quantity": "the barrier from the start, in eV", "methods_and_checks": ["Plane-wave PAW DFT, with waves that fade out about a cutoff of 510 eV and end at 561, the one k-point (¼, ¼, ¼) and 0.01 eV of Gaussian smearing. A learned potential proposed each route, and r²SCAN and HSE06 each relaxed its ends and its elastic band, unless a member's note says otherwise. The other hybrids are single points on HSE06's path, and the other functionals on r²SCAN's. Each member has its own lowest route, so the partner atoms can differ, as well as what the series changes. A route has a start and an end. Each is this route's own local minimum, with the reactants or the products side by side, and their lowest form can lie well under it. A site alone was relaxed once from the clean stack's structure, with no search for lower forms. Against 10 measured activation energies of H₂'s reaction with dangling bonds and of the H's loss, with zero-point terms, HSE06 was 0.35 eV off on average (16% of their size). That missed our marks, but beat predicting no change between like cases. The others' mean misses were: HISS 0.36 eV (17%), r²SCAN 0.39 eV (18%). At the Si and Ge of a channel, its barriers counted from H₂ in the gas were on average 0.33 eV too low (21%), and its energies to free an H atom 0.48 eV too high (18%). Some of the measured barriers count from H₂ dissolved in the oxide, which could move that first error by 0.1 eV (6%) either way. Those are all in Si, SiGe, SiC or SiO₂, and no other material's, passivant's or step's energy was checked. For GeO₂ on Ge(001), the HSE06 barrier for holes from Ge into amorphous GeO₂, as a mean over its interfaces, is 0.64 eV (16%) under the median of 3 laboratories' measurements, which span 0.9 eV. "], "members": [{"member": "H in a bond of the channel, with the charge +1", "note": "The step is Ge–H + H in a bond of the channel → bare Ge + H₂, in a cell of charge +1. In HSE06 and r²SCAN the program warned that an end may lie above its minimum, which would make the barrier from it too low. In HSE06 the path passes a well of at least 0.98 eV, so it is more than one step, and only one of its tops was climbed. In HSE06 the path dips at least 0.98 eV under its end on that side of the top, so the barrier from that dip is higher. In r²SCAN the path passes a well of at least 0.50 eV, so it is more than one step, and only one of its tops was climbed. In r²SCAN the path dips at least 0.46 eV under its end on that side of the top, so the barrier from that dip is higher. In r²SCAN another route's start, with the reactants placed otherwise, lies 0.14 eV under this one's, so the barrier from there is that much higher.", "HSE06": 1.01, "HISS": 1.16, "r²SCAN": 1.01}, {"member": "H in a bond of the channel, with the charge −1", "note": "The step is Ge–H + H in a bond of the channel → bare Ge + H₂, in a cell of charge −1. In HSE06 and r²SCAN H195 starts on Ge96 alone, and not midway in a bond.", "HSE06": 0.55, "HISS": 0.67, "r²SCAN": 0.49}, {"member": "a proton on an anion", "note": "The step is Ge–H + H on an anion → bare Ge + H₂, in a cell of charge +1. In HSE06 the program warned that the band's barrier is doubtful. In HSE06 no point of the path is higher than its end, which stands for the top. In r²SCAN the end lies under 0.03 eV below the top, and so is hardly a minimum.", "HSE06": 1.36, "HISS": 1.45, "r²SCAN": 1.24}], "agreement": {"margin": 0.05, "all methods": {"on_each_member's_sign": {"agree": 3, "disagree": 0}, "on_each_pair's_order": {"agree": 3, "disagree": 0}}, "HISS against HSE06": {"on_each_member's_sign": {"agree": 3, "disagree": 0}, "on_each_pair's_order": {"agree": 3, "disagree": 0}, "mean_difference": 0.12, "mean_absolute_difference_as_percent_of_the_mean_size": 12.3, "mean_absolute_difference_in_changes_between_members_as_percent_of_their_mean_size": 7.4}, "r²SCAN against HSE06": {"on_each_member's_sign": {"agree": 3, "disagree": 0}, "on_each_pair's_order": {"agree": 3, "disagree": 0}, "mean_difference": -0.06, "mean_absolute_difference_as_percent_of_the_mean_size": 6.2, "mean_absolute_difference_in_changes_between_members_as_percent_of_their_mean_size": 14.8}}}, {"quantity": "the reverse barrier, in eV", "methods_and_checks": ["Plane-wave PAW DFT, with waves that fade out about a cutoff of 510 eV and end at 561, the one k-point (¼, ¼, ¼) and 0.01 eV of Gaussian smearing. A learned potential proposed each route, and r²SCAN and HSE06 each relaxed its ends and its elastic band, unless a member's note says otherwise. The other hybrids are single points on HSE06's path, and the other functionals on r²SCAN's. Each member has its own lowest route, so the partner atoms can differ, as well as what the series changes. A route has a start and an end. Each is this route's own local minimum, with the reactants or the products side by side, and their lowest form can lie well under it. A site alone was relaxed once from the clean stack's structure, with no search for lower forms. Against 10 measured activation energies of H₂'s reaction with dangling bonds and of the H's loss, with zero-point terms, HSE06 was 0.35 eV off on average (16% of their size). That missed our marks, but beat predicting no change between like cases. The others' mean misses were: HISS 0.36 eV (17%), r²SCAN 0.39 eV (18%). At the Si and Ge of a channel, its barriers counted from H₂ in the gas were on average 0.33 eV too low (21%), and its energies to free an H atom 0.48 eV too high (18%). Some of the measured barriers count from H₂ dissolved in the oxide, which could move that first error by 0.1 eV (6%) either way. Those are all in Si, SiGe, SiC or SiO₂, and no other material's, passivant's or step's energy was checked. For GeO₂ on Ge(001), the HSE06 barrier for holes from Ge into amorphous GeO₂, as a mean over its interfaces, is 0.64 eV (16%) under the median of 3 laboratories' measurements, which span 0.9 eV. "], "members": [{"member": "H in a bond of the channel, with the charge +1", "note": "The step is Ge–H + H in a bond of the channel → bare Ge + H₂, in a cell of charge +1. In HSE06 and r²SCAN the program warned that an end may lie above its minimum, which would make the barrier from it too low. In HSE06 the path passes a well of at least 0.98 eV, so it is more than one step, and only one of its tops was climbed. In HSE06 the path dips at least 0.98 eV under its end on that side of the top, so the barrier from that dip is higher. In r²SCAN the path passes a well of at least 0.50 eV, so it is more than one step, and only one of its tops was climbed. In r²SCAN the path dips at least 0.46 eV under its end on that side of the top, so the barrier from that dip is higher. In r²SCAN another route's start, with the reactants placed otherwise, lies 0.14 eV under this one's, so the barrier from there is that much higher.", "HSE06": 0.83, "HISS": 0.89, "r²SCAN": 0.91}, {"member": "H in a bond of the channel, with the charge −1", "note": "The step is Ge–H + H in a bond of the channel → bare Ge + H₂, in a cell of charge −1. In HSE06 and r²SCAN H195 starts on Ge96 alone, and not midway in a bond.", "HSE06": 1.67, "HISS": 1.75, "r²SCAN": 1.61}, {"member": "a proton on an anion", "note": "The step is Ge–H + H on an anion → bare Ge + H₂, in a cell of charge +1. In HSE06 the program warned that the band's barrier is doubtful. In HSE06 no point of the path is higher than its end, which stands for the top. In r²SCAN the end lies under 0.03 eV below the top, and so is hardly a minimum.", "HSE06": 0.0, "HISS": 0.0, "r²SCAN": 0.06}], "agreement": {"margin": 0.05, "all methods": {"on_each_member's_sign": {"agree": 2, "disagree": 0, "too_close_to_tell": 1}, "on_each_pair's_order": {"agree": 3, "disagree": 0}}, "HISS against HSE06": {"on_each_member's_sign": {"agree": 2, "disagree": 0, "too_close_to_tell": 1}, "on_each_pair's_order": {"agree": 3, "disagree": 0}, "mean_difference": 0.0467, "mean_absolute_difference_as_percent_of_the_mean_size": 5.6, "mean_absolute_difference_in_changes_between_members_as_percent_of_their_mean_size": 4.8}, "r²SCAN against HSE06": {"on_each_member's_sign": {"agree": 2, "disagree": 0, "too_close_to_tell": 1}, "on_each_pair's_order": {"agree": 3, "disagree": 0}, "mean_difference": 0.0267, "mean_absolute_difference_as_percent_of_the_mean_size": 8.0, "mean_absolute_difference_in_changes_between_members_as_percent_of_their_mean_size": 8.4}}}, {"quantity": "the reaction energy, in eV", "methods_and_checks": ["Plane-wave PAW DFT, with waves that fade out about a cutoff of 510 eV and end at 561, the one k-point (¼, ¼, ¼) and 0.01 eV of Gaussian smearing. A learned potential proposed each route, and r²SCAN and HSE06 each relaxed its ends and its elastic band, unless a member's note says otherwise. The other hybrids are single points on HSE06's path, and the other functionals on r²SCAN's. Each member has its own lowest route, so the partner atoms can differ, as well as what the series changes. A route has a start and an end. Each is this route's own local minimum, with the reactants or the products side by side, and their lowest form can lie well under it. A site alone was relaxed once from the clean stack's structure, with no search for lower forms. Against 10 measured activation energies of H₂'s reaction with dangling bonds and of the H's loss, with zero-point terms, HSE06 was 0.35 eV off on average (16% of their size). That missed our marks, but beat predicting no change between like cases. The others' mean misses were: HISS 0.36 eV (17%), r²SCAN 0.39 eV (18%). At the Si and Ge of a channel, its barriers counted from H₂ in the gas were on average 0.33 eV too low (21%), and its energies to free an H atom 0.48 eV too high (18%). Some of the measured barriers count from H₂ dissolved in the oxide, which could move that first error by 0.1 eV (6%) either way. Those are all in Si, SiGe, SiC or SiO₂, and no other material's, passivant's or step's energy was checked. For GeO₂ on Ge(001), the HSE06 barrier for holes from Ge into amorphous GeO₂, as a mean over its interfaces, is 0.64 eV (16%) under the median of 3 laboratories' measurements, which span 0.9 eV. "], "members": [{"member": "H in a bond of the channel, with the charge +1", "note": "The step is Ge–H + H in a bond of the channel → bare Ge + H₂, in a cell of charge +1. In HSE06 and r²SCAN the program warned that an end may lie above its minimum, which would make the barrier from it too low. In HSE06 the path passes a well of at least 0.98 eV, so it is more than one step, and only one of its tops was climbed. In HSE06 the path dips at least 0.98 eV under its end on that side of the top, so the barrier from that dip is higher. In r²SCAN the path passes a well of at least 0.50 eV, so it is more than one step, and only one of its tops was climbed. In r²SCAN the path dips at least 0.46 eV under its end on that side of the top, so the barrier from that dip is higher. In r²SCAN another route's start, with the reactants placed otherwise, lies 0.14 eV under this one's, so the barrier from there is that much higher.", "HSE06": 0.17, "HISS": 0.27, "r²SCAN": 0.1}, {"member": "H in a bond of the channel, with the charge −1", "note": "The step is Ge–H + H in a bond of the channel → bare Ge + H₂, in a cell of charge −1. In HSE06 and r²SCAN H195 starts on Ge96 alone, and not midway in a bond.", "HSE06": -1.11, "HISS": -1.08, "r²SCAN": -1.12}, {"member": "a proton on an anion", "note": "The step is Ge–H + H on an anion → bare Ge + H₂, in a cell of charge +1. In HSE06 the program warned that the band's barrier is doubtful. In HSE06 no point of the path is higher than its end, which stands for the top. In r²SCAN the end lies under 0.03 eV below the top, and so is hardly a minimum.", "HSE06": 1.36, "HISS": 1.45, "r²SCAN": 1.18}], "agreement": {"margin": 0.05, "all methods": {"on_each_member's_sign": {"agree": 3, "disagree": 0}, "on_each_pair's_order": {"agree": 3, "disagree": 0}}, "HISS against HSE06": {"on_each_member's_sign": {"agree": 3, "disagree": 0}, "on_each_pair's_order": {"agree": 3, "disagree": 0}, "mean_difference": 0.0733, "mean_absolute_difference_as_percent_of_the_mean_size": 8.3, "mean_absolute_difference_in_changes_between_members_as_percent_of_their_mean_size": 2.8}, "r²SCAN against HSE06": {"on_each_member's_sign": {"agree": 3, "disagree": 0}, "on_each_pair's_order": {"agree": 3, "disagree": 0}, "mean_difference": -0.0867, "mean_absolute_difference_as_percent_of_the_mean_size": 9.8, "mean_absolute_difference_in_changes_between_members_as_percent_of_their_mean_size": 6.9}}}]}